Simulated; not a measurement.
{"formula": "Ba3Ca2Bi4", "space_group": "C2/m", "property": "electric field gradients and quadrupole couplings", "method": {"name": "r²SCAN+rVV10", "program": "dft", "known_error": "In our tests on 74 crystals, 83 quadrupole couplings of various elements lay typically 10% from the measured ones, and within 25% four times in five, though small ones can be far off."}, "notes": ["The gradients are for atoms at rest. Vzz is the tensor's principal value of largest size. A coupling is the size of eQVzz/h, for the isotope's tabulated quadrupole moment Q (Stone, IAEA, INDC(NDS)-0833, 2021, and for Bi arXiv:2503.19488). A site's number counts its element's sites in the structure's order. The gradients are calculated with harder PAW data than usual, which can change the gradients at elements other than Bi by about a tenth.", "Spin–orbit coupling is left out, which can move the gradients at and beside Bi. In our tests it moved some heavy elements' by next to nothing, and Bi's in Bi₂Se₃ by over half."], "caution": "Some of these results are doubtful; see the notes after them.", "structure": {"cell": {"a": 18.268, "b": 5.332, "c": 7.804, "beta": 108.86}, "sites": [["Ba", "2a", 0, 0, 0], ["Ba", "4i", 0.1372, 0, 0.5707], ["Ca", "4i", 0.3304, 0, 0.9946], ["Bi", "4i", 0.2147, 0, 0.2169], ["Bi", "4i", 0.4974, 0, 0.6932]], "relaxed_in": "r²SCAN+rVV10", "starting_structure": "a calculated one from the Alexandria database"}, "values": {"sites": {"Ba1": {"Vzz_1e21_V_per_m2": 5.79, "asymmetry": 0.17, "isotope": "137Ba", "quadrupole_coupling_size_MHz": 33.1, "highest_NQR_line_MHz": 16.6}, "Ba2": {"Vzz_1e21_V_per_m2": 1.29, "asymmetry": 0.56, "isotope": "137Ba", "quadrupole_coupling_size_MHz": 7.36, "highest_NQR_line_MHz": 3.87}, "Ca": {"Vzz_1e21_V_per_m2": -1.54, "asymmetry": 0.49, "isotope": "43Ca", "quadrupole_coupling_size_MHz": 1.52, "highest_NQR_line_MHz": 0.317}, "Bi1": {"Vzz_1e21_V_per_m2": 19.6, "asymmetry": 0.18, "Vzz_axis": "at 62° to its shortest bond (to Ca)", "isotope": "209Bi", "quadrupole_coupling_size_MHz": 200, "highest_NQR_line_MHz": 33.2}, "Bi2": {"Vzz_1e21_V_per_m2": 100, "asymmetry": 0.01, "Vzz_axis": "towards a neighbouring Bi", "isotope": "209Bi", "quadrupole_coupling_size_MHz": 1023, "highest_NQR_line_MHz": 171}}}, "ground_state": {"method": "r²SCAN+rVV10", "program": "dft", "energy_above_hull_meV_per_atom": 70, "magnetic_order": "none"}, "notes_on_the_results": {"notes": ["By Löwdin's projections, Bi1's p orbital along the axis of Vzz holds 1.34 electrons, and the two across it 1.39 each on average; Bi2's p orbital along the axis of Vzz holds 0.92 electrons, and the two across it 1.41 each on average. These counts move charge from anions to cations, so they compare only between sites with like neighbours, and to about 0.03 electron. In our tests such counts followed large changes of a gradient, but not always those of about 10%.", "At Ba1, Ba2 and Ca, a coarser mesh of k-points may change the gradient by up to a quarter, or by 0.04 × 10²¹ V/m² where it is small."]}, "run_times": {"this_property": ["r²SCAN+rVV10 single point with electric field gradients, 2 runs (9 atoms, 800 eV cutoff): 42 s (576 k-points) and 1.9 min (1,296 k-points) on 16 vCPUs (AMD EPYC).", "r²SCAN+rVV10 single point (9 atoms, 288 k-points): 21 s on 16 vCPUs (AMD EPYC).", "Together these used 48 vCPU-minutes."]}}